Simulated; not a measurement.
{"formula": "AlSeCl", "space_group": "C2/m", "property": "effective masses", "method": {"name": "r²SCAN+rVV10 without spin–orbit coupling or phonons, as the bare bands' conductivity masses, averaged over each edge's carriers at 300 K", "program": "The DFT code and BoltzTraP2 26.3.1", "known_error": "In our tests against HSE06 with spin–orbit coupling, r²SCAN's mean masses were 8% off for the electrons of 12 semiconductors and 13% off for the holes of nine, which were mostly too light."}, "notes": ["A carrier's mass is the harmonic mean over directions.", "The distance to the next band is the least at one k-point, among the states within 0.1 eV of the edge.", "Coordinates of k are in the reciprocal axes of the conventional cell.", "The remaining notes are on the crystal's structure and ground state.", "The gap in r²SCAN+rVV10 is typically 20 to 30% too narrow, by our tests."], "structure": {"cell": {"a": 14.08, "b": 3.783, "c": 6.609, "beta": 117.6}, "sites": [["Al", "4i", 0.1755, 0, 0.0526], ["Se", "4i", 0.3707, 0, 0.2044], ["Cl", "4i", 0.119, 0, 0.2963]], "relaxed_in": "r²SCAN+rVV10", "starting_structure": "a calculated one from the Open Quantum Materials Database"}, "values": {"electron_mass_mₑ": 0.43, "electron_masses_by_direction_mₑ": {"along b": 0.16, "at 4° from c": 1.6, "at 4° from the normal to the bc plane": 24}, "electron_density_of_states_mass_mₑ": 1.6, "effective_density_of_conduction_states_at_300_K_per_cm3": 5e+19, "conduction_bottom_at": "zone-boundary point k = (1, 0, 0)", "distance_to_the_next_conduction_band_eV": 0.49, "hole_mass_mₑ": 1.2, "hole_masses_by_direction_mₑ": {"at 25° from [101]": 0.55, "along b": 2.0, "at 18° from [10−1]": 5.0}, "hole_density_of_states_mass_mₑ": 2.5, "effective_density_of_valence_states_at_300_K_per_cm3": 1e+20, "valence_top_at": "near k = (0, 0.12, 0)", "distance_to_the_next_valence_band_eV": 0.2}, "ground_state": {"method": "r²SCAN+rVV10", "program": "dft", "energy_above_hull_meV_per_atom": 7, "magnetic_order": "none"}, "run_times": {"this_property": ["r²SCAN+rVV10 single point with band energies, 2 runs (6 atoms, 60 k-points): 5 s (bands at 1 k-point) and 8 s (bands at 112 k-points) on 4 vCPUs (AMD EPYC).", "r²SCAN+rVV10 single point with band energies, 4 runs (6 atoms, 60 k-points): from 5 s (bands at 255 k-points) to 9 s (bands at 277 k-points) on 16 vCPUs (AMD EPYC), summing to 27 s.", "BoltzTraP2, band interpolation and Boltzmann transport (6 atoms, 3 bands, 608 irreducible k-points): 6 s on 4 vCPUs (Intel Xeon).", "Together these used 8.5 vCPU-minutes."]}}